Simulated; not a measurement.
{"formula": "Gd2HfS5", "space_group": "Pnma", "property": "magnetic ground state among collinear orders", "method": {"name": "r²SCAN", "program": "dft", "known_error": "On compounds whose moments are Gd's in our tests, it told rightly whether a magnet has a net moment or is an antiferromagnet in 74 of 88, and gave a net moment to 14 of the 68 antiferromagnets. Its competing phases and elements may have used any of our builds. Put on one zero, their energies agreed within 0.13 meV per atom in nine of ten, but about one magnetic run in fifty ended in another state."}, "notes": ["The moments are spins alone, and a site's is that within a sphere whose radius is about 0.4 of its atom's shortest bond.", "The values with spin–orbit coupling rest on a further run, with no atom moved and the spins started along c. All the others leave it out.", "The gap in r²SCAN is typically 20 to 30% too narrow, by our tests."], "caution": "Some of these results are doubtful; see the notes after them.", "structure": {"cell": {"a": 11.547, "b": 7.815, "c": 7.293}, "sites": [["Gd", "8d", 0.1778, 0.002, 0.0261], ["Hf", "4c", 0.4939, 0.25, 0.0744], ["S", "4c", 0.2067, 0.25, 0.3147], ["S", "4c", 0.318, 0.25, 0.837], ["S", "4c", 0.4959, 0.25, 0.4457], ["S", "8d", 0.0904, 0.0356, 0.662]], "relaxed_in": "r²SCAN", "starting_structure": "a calculated one from the Materials Project"}, "values": {"magnetic_order": "antiferromagnetic", "kind_of_order_is_decided_in_this_method": true, "net_moment_μB_per_formula_unit": 0.0, "site_moments_μB": {"Gd": [6.99, -6.99]}, "with_spin_orbit": {"sizes_of_spin_moments_μB": {"Gd": 6.96}}, "without_it_on_the_same_k_points": {"sizes_of_spin_moments_μB": {"Gd": 6.99}}, "list_of_orders": [{"order": "the ground state's order (spins opposed in none of the Gd–Gd pairs at 3.88 Å, all at 4.01 Å, all at 5.60 Å and all at 5.68 Å)", "energy_meV_per_magnetic_atom": -4.1}, {"order": "spins opposed in 1/4 of the Gd–Gd pairs at 3.88 Å, 3/4 at 4.01 Å, 3/4 at 5.60 Å and 3/4 at 5.68 Å", "energy_meV_per_magnetic_atom": -3.0}, {"order": "spins opposed in half of the Gd–Gd pairs at 3.88 Å, half at 4.01 Å, all at 5.60 Å and half at 5.68 Å", "energy_meV_per_magnetic_atom": -2.7}, {"order": "spins opposed in all of the Gd–Gd pairs at 3.88 Å, none at 4.01 Å, all at 5.60 Å and all at 5.68 Å", "energy_meV_per_magnetic_atom": -2.5}, {"order": "parallel spins", "energy_meV_per_magnetic_atom": 0}]}, "ground_state": {"method": "r²SCAN", "program": "dft", "energy_above_hull_meV_per_atom": 0}, "notes_on_the_results": {"notes": ["By their coarse meshes of k-points, the list's energies can be several meV off.", "Spins are parallel out to 3.94 Å, and opposed in all of the Gd–Gd pairs at 4.01 Å and in all at 4.12 Å. The spins form alternating (101) layers, 2.2 to 4.0 Å apart. The pairs that S bridges at over 140° are Gd–S–Gd at 5.60 Å (144 to 157°) and 5.68 Å (164°), all opposed.", "This is the lowest state found from 34 collinear starts. The list's distances and energies, per Gd, are from rougher runs with fewer k-points, on the structure relaxed from parallel spins. With the full k-points, and relaxed only where that promised a gain, this state lies 4.1 meV per Gd below parallel spins. Relaxing this order promised next to no gain, so its structure is the one to which the parallel start relaxed. The list leaves out further states, from −2.4 up."]}}